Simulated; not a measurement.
{"formula": "ZrP2O7", "space_group": "Pnnm", "property": "point defect", "of": {"defect": "N on O's site", "site": ["O", "2c", 0, 0.5, 0]}, "method": {"name": "r²SCAN supercell at one k-point, searched from several starting structures in PBEsol, relaxed in VASP, given its energies by single points in our DFT code, corrected for its size, and set against HSE06's band edges", "program": "VASP 6.6.1 for the supercells' structures, with our DFT code for their energies, our DFT code for the band edges and the permittivity, and pydefect 0.10.1 for the correction", "known_error": "Twenty-four acceptors' levels were 0.26 eV from measured ones on average, and mostly too deep; formation energies were 0.5 eV off for Schottky and Frenkel pairs, nearly all in halides, and a like calculation of neutral oxygen vacancies was 0.8 eV off. All those tests but the oxygen vacancies' had VASP's energies for the supercells, and not our DFT code's. The cells weren't relaxed again in our DFT code, which would usually change the energies only slightly. A capture's relaxation and emission peak are more sensitive to that."}, "notes": ["Each charge's spin was chosen at a k-point that splits degenerate levels, and in PBEsol unless another came close there, so a higher one may be the true one. Only the nearest neighbours are listed, so longer bonds may be left out. HSE06 often makes so wide a gap too narrow, by a few tenths of an eV or, in the widest, by over 2 eV, so levels may lie further from one edge or both than is given, and one just inside the true gap may be missed. The edges' error also passes into the formation energies of charged states, and of those with a shallow or localised carrier.", "The remaining notes are on the crystal's structure and ground state.", "A real form can lie above another if it is made at high pressure or temperature. DFT can also misrank two forms, as r²SCAN puts rutile above anatase, and hcp Co above bcc.", "The gap in r²SCAN is typically 20 to 30% too narrow, by our tests."], "caution": "Some of these results are doubtful; see the notes after them.", "values": {"host_band_gap_eV": 6.07, "stable_charges": [1, 0, -1], "transition_levels": [{"charges": "+1/0", "above_valence_band_eV": null, "below_conduction_band_eV": null}, {"charges": "0/-1", "above_valence_band_eV": 2.23, "below_conduction_band_eV": 3.84}], "formation_energy_with_fermi_level_at_valence_band_top_eV": {"+1": null, "0": 2.33, "-1": 4.56}, "formation_energy_with_fermi_level_in_mid_gap_eV": 1.52, "growth_for_these_energies": {"favours_the_defect": "most", "chemical_potentials_from_elements_at_0_K_eV": {"N": -1.03, "O": -3.33}, "in_equilibrium_with": ["N₂ gas at 1000 K and 1 bar", "elemental P", "solid Zr₂O(PO₄)₂ from the Materials Project"]}, "unpaired_electrons": {"+1": null, "0": 1, "-1": 0}, "capture_of_a_carrier": {"charge_before": 0, "captures": "electron", "zero_phonon_line_eV": 3.84, "relaxation_energy_eV": 1.41, "mean_phonon_energy_meV": 100, "huang_rhys_factor": 14.1, "classical_barrier_to_nonradiative_capture_eV": 1.05, "emission_peak_if_radiative_eV": 2.43, "emission_width_at_300_K_eV": 0.9}}, "structure": {"cell": {"a": 6.797, "b": 8.482, "c": 5.442}, "sites": [["Zr", "2a", 0, 0, 0], ["P", "4g", 0.1889, 0.3932, 0], ["O", "2c", 0, 0.5, 0], ["O", "4g", 0.1189, 0.2242, 0], ["O", "8h", 0.198, 0.933, 0.2691]], "relaxed_in": "r²SCAN", "starting_structure": "a measured one from the Crystallography Open Database"}, "ground_state": {"method": "r²SCAN", "program": "our DFT code", "energy_above_hull_meV_per_atom": 19, "magnetic_order": "none"}, "notes_on_the_results": {"notes": ["The perfect crystal gains by a distortion that a defect or a carrier set off in another calculation, so it is probably unstable at 0 K, and these numbers are for the undistorted form.", "Charges from +1 to −1 were calculated, in a supercell of 80 atoms whose images lie 10.9 Å apart. There, at one mean-value k-point, away from Γ, VASP relaxed ten defect structures with PBEsol, and then, with r²SCAN, the best at each charge that the defect held. A relaxation stops, often at its first step in the second functional, once it is predicted to gain under 4 meV more in the first or 8 meV in the second, and that gain is counted. One that runs out of steps may have up to 50 meV left. The size correction (after Kumagai and Oba) uses a static permittivity of 7.8 to 8.3 by axis. Of three sites it is on the one that is lowest at a charge of −1, by 0.82 and 0.88 eV in PBEsol. Its other charges were started only there, and on another site its levels may differ.", "Aligned by the mean electrostatic potential, HSE06's valence-band top lies 0.82 eV below r²SCAN's, and its conduction-band bottom 0.35 eV above r²SCAN's, whose gap is 4.90 eV with the supercell's settings. Unless it is said below, a deep level stays put while those edges move, so its depth changes by that edge's shift.", "The formation energies and levels are from single points in our DFT code with r²SCAN, at the same k-point, on the structures that VASP relaxed: the perfect cell's and the defect's at charges of +1, 0 and −1. The elements' energies are our DFT code's too, as the chemical potentials are. The structures, the spins, the orbitals that decide which states count and the relaxation that follows a capture are VASP's. So are r²SCAN's own gap and band edges above, and the energy by which the perfect crystal traps a carrier, which therefore compares only roughly with the energies here.", "At a charge of −1, it has 2 P at 1.53 Å, where O had 2 P at 1.57 Å. At a charge of 0, with one unpaired electron and 63% of the atoms' spin on one N, it has 2 P at 1.61 Å, where O had 2 P at 1.57 Å. At a charge of +1, with two unpaired electrons and 59% of the atoms' spin on one N, it has 2 P at 1.68 Å, where O had 2 P at 1.57 Å.", "At a charge of 0 the defect can capture an electron from the conduction-band bottom, which frees 3.84 eV. The atoms then move, by 1.5 amu^½ Å in mass-weighted distance, and give 1.41 eV to phonons, so the emission peaks at 2.43 eV. Of that relaxation, 0.48 eV is the correction for the cell's size, mostly for the ions' polarisation beyond it. The motion and its forces are only those within the cell. By the forces that set off that motion, the phonons' mean energy is 100 meV, and so the Huang–Rhys factor is 14. That makes the band 0.88 eV wide at half its height in the cold, and 0.90 eV at 300 K. The two states' parabolas cross 1.0 eV up, which is the classical barrier to capture without light. Any error in HSE06's gap passes into these energies. Stiff modes rule the phonons' mean energy, so the Huang–Rhys factor is a lower bound. The electron is taken from its band's edge, though by this method it first traps itself in this crystal, by 0.84 eV, which would lower the zero-phonon line by as much. In our tests in GaN, this method's emission peaks were 0.15 to 0.9 eV too low.", "N₂ and O₂ are taken as no richer than at 1000 K and 1 bar, and all else is at 0 K. With the Fermi level less than 1.51 eV below the conduction-band bottom its energy is below zero, so it would form until it had pushed the Fermi level back.", "With two or more holes, this defect may have a lower structure than the search found, since the atoms around it can then bond or move in more ways than were tried. So the values that this is likeliest to change aren't given, and the others are for the structures that were found.", "The remaining notes are on the crystal's structure and ground state.", "Its volume ends 6% larger than in the measured structure from which it began, which is beyond the usual error.", "The crystal lies 19 meV per atom above another structure of this formula, one built by analogy with a form of HfP₂O₇, in space group P2_1/c."]}, "run_times": {"this_property": ["Our DFT code, r²SCAN single point (20 atoms, 36 k-points): 9 s on 4 vCPUs (Intel Xeon).", "Our DFT code, HSE06 single point with band energies (20 atoms, 24 k-points, bands at 3 k-points): 65 s on 16 vCPUs (Intel Xeon).", "Our DFT code, r²SCAN single point with band energies (20 atoms, 90 k-points, bands at 4 k-points): 20 s on 4 vCPUs (Intel Xeon).", "Our DFT code, r²SCAN DFPT Γ-point phonons, permittivity and Born charges with their ground state (20 atoms, 36 k-points, further k-points of its own for the field's response): 35 s on 16 vCPUs (AMD EPYC).", "pydefect, finite-size charge corrections, 12 runs: 2 to 3 s each on 4 vCPUs (AMD EPYC), summing to 31 s.", "Our DFT code, r²SCAN single point, 4 runs (80 atoms, 1 k-point): from 35 s (charged cell) to 1.8 min (spin-polarised) on 4 vCPUs (Intel Xeon), summing to 4.4 min.", "Its runs, timed or not, include those on the perfect crystal, and any on an element, but not those behind its hull of competing phases."]}}